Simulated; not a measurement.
{"formula": "CaBi2SnO6", "space_group": "R3", "property": "quasiparticle band gap", "method": {"name": "G₀W₀ from r²SCAN, without phonons or spin–orbit coupling, but for the values that name the coupling", "program": "dft", "known_error": "In our tests on nine simple compounds of Tl, Pb or Bi, G₀W₀ from r²SCAN was 0.3 eV too wide on average with spin–orbit coupling."}, "notes": ["For the gap with spin–orbit coupling, each band edge is moved as the coupling moves it in r²SCAN.", "Excitons absorb light below this gap: by some tens of meV in a covalent semiconductor, by up to several tenths of an eV in an oxide, and by 1 to 4 eV where molecular ions or separate groups, such as NO₂⁻ or VO₄³⁻, hold them.", "The DFT code gives the quasiparticle levels, and our own scripts extrapolate them in plane waves and k-points and interpolate them onto a denser mesh of k-points.", "Coordinates of k are in the reciprocal axes of the conventional cell."], "values": {"band_gap_eV": 4.55, "gap_type": "indirect", "valence_top_at": "near k = (0.14, 0.14, 1.29)", "conduction_bottom_at": "zone-boundary point k = (0, 0.5, 1)", "least_direct_gap_eV": 4.65, "least_direct_gap_at": "zone-boundary point k = (0, 0.5, 1)", "numerical_error_eV": 0.09, "quasiparticle_weight_at_valence_top": 0.76, "quasiparticle_weight_at_conduction_bottom": 0.81, "gap_between_the_same_states_in_r²SCAN_eV": 3.5, "gap_between_the_same_states_with_bare_exchange_eV": 10.9, "band_gap_with_spin_orbit_eV": 4.05, "gap_type_with_spin_orbit": "indirect, but nearly direct", "valence_top_with_spin_orbit_at": "near k = (0.23, −0.02, 1.31)", "conduction_bottom_with_spin_orbit_at": "near k = (0.15, 0.37, 1.02)", "least_direct_gap_with_spin_orbit_eV": 4.12}, "structure": {"cell": {"a": 5.89, "c": 14.804}, "sites": [["Ca", "3a", 0, 0, 0], ["Bi", "3a", 0, 0, 0.2175], ["Bi", "3a", 0, 0, 0.717], ["Sn", "3a", 0, 0, 0.5082], ["O", "9b", 0.0111, 0.4187, 0.7793], ["O", "9b", 0.033, 0.7551, 0.6069]], "relaxed_in": "r²SCAN", "starting_structure": "a calculated one from the Alexandria database"}, "ground_state": {"method": "r²SCAN", "program": "dft", "energy_above_hull_meV_per_atom": 39, "band_gap_eV": 3.5, "band_gap_with_spin_orbit_eV": 3.0, "magnetic_order": "none"}, "notes_on_the_results": {"notes": ["On 50 k-points, with the screening and the empty bands cut off at 100 eV, G₀W₀'s gap is an unconverged 4.20 eV. Extrapolating the mesh, from 16 and 50 points, changes that by −0.01 eV. Extrapolating the basis, by runs with harder PAW files and cutoffs of up to 260 eV on a coarser mesh, and by a remainder that is fitted to higher cutoffs in small cells, changes it by +0.35 eV. An edge lies between the mesh's points, where the correction is interpolated. The numerical error is about ±0.09 eV, mostly from the basis."]}, "run_times": {"this_property": ["G₀W₀@r²SCAN quasiparticle energies with their ground state, 5 runs (10 atoms): from 8 s (4 k-points, 382 bands, 100 eV screening cutoff) to 40 s (4 k-points, 1,469 bands, 260 eV screening cutoff) on 4 vCPUs (Intel Xeon), summing to 96 s.", "G₀W₀@r²SCAN quasiparticle energies with their ground state (10 atoms, 50 k-points, 382 bands, 100 eV screening cutoff): 18 s on 16 vCPUs (Intel Xeon).", "r²SCAN single point with band energies, 2 runs (10 atoms, 4×4×4 k-mesh): 8 s (bands at 3 k-points) and 9 s (bands at 10 k-points) on 4 vCPUs (Intel Xeon).", "r²SCAN+SOC single point with band energies (10 atoms, 4×4×4 k-mesh, with a search for the band edges over many further k-points): 22 s on 16 vCPUs (Intel Xeon).", "Together these used 18 vCPU-minutes."]}}